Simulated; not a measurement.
{"material": "amorphous SiO₂/largely crystalline HfO₂ with an oxide layer of 75% Pr and 25% Sc", "family": "dipole layers between amorphous silica and largely crystalline hafnia", "design": {"dopant": "Pr", "codopant": "Sc", "share": 25}, "added_cations_1e14_per_cm2": {"Pr": 5.44, "Sc": 1.81}, "method": "Learned potentials made this structure. NEP89 quenched the two films, and PET-MAD relaxed them, and then, with every mass set to 25 u, melted the middle of the stack at 5000 K, held it at 3200 K for 4.5 ps, cooled it to 1400 K in 9 ps and then to 100 K, and relaxed it. r²SCAN in our DFT code at 500 eV (PAW, Γ point, dipole correction) then relaxed it for up to 12 steps, towards 0.12 eV/Å. Atoms tagged 0 stayed where the potentials put them, and those tagged 2 moved as one body. The undoped stacks' and crystalline oxides' values were calculated beforehand in our DFT code, with the same PAW files. A threshold shift is the vacuum step of a blank, which is the same stack with a layer of HfO₂, less this stack's. The learned potential is poor for open 4f shells, so it melted La in place of Pr, and only the DFT relaxation tells the two apart. There Pr is trivalent, with its 4f electrons held in the core, so their levels are left out of the gap.", "check_against_measurements": "This method missed its check: for six elements, differences between mean shifts were 0.32 V off, where 0.25 was allowed and predicting no change gives 0.44. That supports a large change's direction, and not its size. The other quantities are unchecked. No measured shift was compared for Pr. Measured with Sc alone, in other stacks: −0.05 V for a whole film of its oxide, with fixed charge taken out (Adachi et al., ECS Transactions 11(4), 157, 2007).", "limits": "There is no silicon channel, gate metal or fixed charge, and the layer was put at the interface by hand. The potentials have no explicit long-range electrostatics. PET-MAD's energies favour large dipoles more than r²SCAN's do, so it probably exaggerates differences between layers. The slab's free faces can set its gap. The melt's height is fixed by an assumed volume for each oxide, which the added thickness mostly repeats.", "note": "This is one small glass. Its step scatters from glass to glass by 0.6 to 1.2 V, depending on the layer, so only the mean of many is a prediction. A state's shares are as our DFT code divides it among the atoms, and another division would give other shares.", "caution": "Some of these results are doubtful; see the notes after them.", "zero_of_the_shifts": "The blank only adds HfO₂ to HfO₂, which should shift nothing, yet its vacuum step lies 0.26 ± 0.05 V from that of the stack with no layer, for an unknown cause. So the zero of these shifts is unsure by about that much, and those from the blank were mostly more negative than the measured ones.", "threshold_shift_of_all_cells_V": {"mean": -0.651, "standard_error": 0.072, "cells": 128, "mean_from_the_stack_with_no_layer": -0.387}, "r2SCAN": {"vacuum_step_hafnia_less_silica_eV": -2.323, "slab_gap_eV": 2.983, "highest_filled_state_shares": {"O": 0.95, "Si": 0.03, "Hf": 0.0, "Pr": 0.01, "Sc": 0.01}, "lowest_empty_state_shares": {"O": 0.39, "Si": 0.0, "Hf": 0.61, "Pr": 0.0, "Sc": 0.0}, "threshold_shift_V": 1.776, "largest_force_left_eV_per_angstrom": 0.078, "dopants": {"Pr": {"effective_coordination_number": 5.69, "oxygen_bond_angstrom": 2.434, "share_of_its_oxygens_on_Si": 0.63, "share_of_its_oxygens_on_Hf": 0.41}, "Sc": {"effective_coordination_number": 4.78, "oxygen_bond_angstrom": 2.091, "share_of_its_oxygens_on_Si": 0.4, "share_of_its_oxygens_on_Hf": 0.7}}, "Si_O_Si_bridges": 37, "oxygens_on_one_Si": 22, "O_O_bonds": 0}, "structure_from_the_learned_potentials": {"cell_angstrom": [10.5, 10.5, 29.0], "elements": "O O Si Si O O O O O Si O O O Si Si Si O O Si O Si O O Si O Si O Si O O O O O O O Si Si O Si O Si Si Si O O O Si Si O Si O O O O Si O O Si O O O O O O Si O O O O O Si O Hf O O O O Hf Hf Hf O O O O O Hf O Hf O Hf O O O O Hf Hf O O Hf O O O Hf Hf Hf O O O O Hf O O Hf O O Hf Hf O O O O O O O O Hf O Hf O O O O Hf O O O Hf Hf O Hf O O Hf O O O O O O Pr O Pr Pr O O Sc O Pr O Pr O O Sc Pr", "tags": "01011100010100111110101100111011011000000010000101000001101110110101001122121222111121212111222212121112122211222112112212211112111212212221121211111111111111111111", "positions_angstrom": [[4.548, 9.423, 6.142], [9.673, 3.574, 9.231], [1.286, 8.733, 8.751], [0.623, 2.871, 9.51], [2.379, 3.187, 13.908], [3.651, 1.422, 10.773], [8.358, 1.677, 8.312], [8.595, 7.397, 7.605], [8.01, 4.345, 7.417], [4.29, 6.759, 10.066], [7.079, 8.586, 5.652], [0.404, 1.972, 10.813], [4.397, 6.359, 8.529], [4.321, 5.8, 7.032], [4.501, 6.742, 14.879], [3.04, 4.64, 13.555], [9.057, 9.078, 9.848], [2.023, 3.402, 16.401], [9.136, 6.083, 11.391], [0.946, 1.65, 8.294], [8.245, 7.78, 9.204], [2.76, 8.645, 8.063], [5.965, 1.283, 9.56], [5.311, 4.254, 11.374], [8.089, 6.135, 5.426], [7.242, 4.876, 6.073], [6.471, 1.716, 18.007], [4.506, 2.068, 9.606], [7.961, 3.497, 16.742], [6.336, 0.711, 5.17], [4.333, 8.193, 10.779], [2.672, 6.389, 10.325], [6.229, 2.314, 7.209], [5.924, 0.016, 13.268], [5.319, 5.872, 11.038], [0.662, 1.818, 6.683], [0.393, 9.435, 6.076], [3.767, 2.085, 8.144], [6.037, 2.273, 5.612], [2.039, 2.406, 6.107], [8.977, 3.139, 7.881], [6.831, 1.205, 8.21], [1.247, 2.847, 15.086], [0.237, 0.528, 5.777], [6.647, 10.227, 7.589], [4.456, 2.57, 5.471], [3.451, 2.866, 6.726], [5.945, 0.13, 14.899], [1.895, 8.942, 5.634], [1.152, 5.995, 9.85], [9.952, 2.892, 6.598], [6.951, 3.549, 5.1], [3.434, 4.455, 7.009], [9.718, 8.455, 5.483], [8.378, 7.651, 6.018], [4.886, 3.621, 9.944], [1.4, 4.372, 9.501], [3.227, 8.516, 6.489], [6.61, 9.349, 15.627], [0.295, 6.293, 11.212], [1.899, 5.706, 13.249], [3.613, 6.975, 6.162], [6.403, 5.822, 18.012], [6.56, 3.526, 12.059], [6.135, 9.835, 6.092], [6.747, 8.037, 9.738], [0.512, 7.299, 8.927], [9.181, 4.647, 12.169], [0.296, 9.447, 7.689], [5.799, 5.492, 6.466], [7.518, 1.946, 16.722], [1.339, 9.436, 10.201], [1.423, 0.209, 22.37], [5.258, 8.963, 21.891], [8.547, 7.122, 16.055], [0.054, 0.213, 23.843], [3.936, 7.005, 19.348], [9.26, 1.958, 23.47], [1.422, 7.209, 22.369], [9.26, 8.957, 23.473], [4.189, 7.659, 13.593], [4.432, 0.507, 15.371], [1.223, 0.221, 20.289], [3.92, 5.217, 14.781], [5.303, 7.212, 23.849], [6.686, 7.545, 16.546], [8.115, 0.208, 23.899], [5.266, 5.609, 19.738], [2.535, 1.959, 22.086], [7.967, 4.561, 18.41], [0.378, 8.199, 13.554], [6.378, 7.204, 20.355], [0.055, 7.212, 23.844], [8.114, 3.709, 23.897], [4.007, 8.958, 23.474], [6.671, 7.209, 22.375], [0.905, 7.248, 20.277], [0.007, 5.465, 21.886], [0.319, 10.143, 13.949], [7.783, 1.959, 22.087], [9.351, 5.972, 18.495], [6.614, 3.818, 20.002], [0.28, 5.384, 19.728], [1.422, 3.709, 22.369], [5.277, 2.168, 19.611], [8.114, 7.208, 23.9], [5.303, 0.211, 23.848], [7.784, 5.46, 22.086], [9.352, 3.616, 19.554], [2.401, 3.384, 18.369], [7.785, 8.958, 22.087], [5.303, 3.711, 23.849], [4.007, 5.458, 23.475], [3.689, 9.46, 18.558], [4.138, 7.36, 16.366], [4.008, 1.958, 23.476], [5.055, 8.772, 19.716], [1.208, 8.758, 18.102], [0.008, 8.963, 21.887], [5.257, 5.464, 21.892], [6.118, 6.596, 14.923], [0.054, 3.71, 23.842], [2.862, 3.71, 23.897], [1.808, 5.375, 18.426], [1.029, 6.874, 16.226], [10.415, 1.897, 19.803], [1.272, 1.227, 15.042], [6.672, 0.208, 22.376], [3.729, 1.765, 18.458], [6.944, 1.492, 15.261], [4.103, 3.939, 19.505], [2.863, 0.209, 23.898], [0.137, 9.117, 19.81], [0.007, 1.964, 21.884], [2.536, 8.959, 22.083], [1.036, 1.863, 18.207], [9.259, 5.459, 23.471], [6.671, 3.709, 22.375], [5.256, 1.964, 21.891], [7.72, 10.344, 18.668], [9.076, 8.788, 18.533], [2.862, 7.209, 23.896], [10.117, 8.099, 16.855], [2.535, 5.459, 22.085], [6.411, 8.834, 18.235], [1.313, 3.571, 20.226], [6.19, 0.222, 20.143], [8.643, 0.92, 17.251], [2.069, 10.197, 12.975], [8.549, 2.675, 12.857], [4.022, 4.08, 12.38], [3.686, 1.247, 12.99], [6.378, 8.279, 11.995], [9.136, 0.324, 20.004], [8.607, 6.296, 9.895], [2.571, 7.201, 17.708], [10.316, 9.675, 15.804], [2.306, 7.987, 12.234], [9.54, 0.375, 12.575], [2.621, 0.229, 17.063], [10.338, 3.5, 14.614], [8.458, 7.083, 12.457], [10.202, 10.49, 10.639], [10.25, 6.046, 14.237]]}, "structure_after_r2SCAN": {"cell_angstrom": [10.5, 10.5, 29.0], "elements": "O O Si Si O O O O O Si O O O Si Si Si O O Si O Si O O Si O Si O Si O O O O O O O Si Si O Si O Si Si Si O O O Si Si O Si O O O O Si O O Si O O O O O O Si O O O O O Si O Hf O O O O Hf Hf Hf O O O O O Hf O Hf O Hf O O O O Hf Hf O O Hf O O O Hf Hf Hf O O O O Hf O O Hf O O Hf Hf O O O O O O O O Hf O Hf O O O O Hf O O O Hf Hf O Hf O O Hf O O O O O O Pr O Pr Pr O O Sc O Pr O Pr O O Sc Pr", "tags": "01011100010100111110101100111011011000000010000101000001101110110101001122121222111121212111222212121112122211222112112212211112111212212221121211111111111111111111", "positions_angstrom": [[4.548, 9.423, 6.142], [9.674, 3.582, 9.224], [1.286, 8.733, 8.751], [0.621, 2.878, 9.508], [2.326, 3.219, 13.789], [3.621, 1.468, 10.723], [8.358, 1.677, 8.312], [8.595, 7.397, 7.605], [8.01, 4.345, 7.417], [4.286, 6.782, 10.055], [7.079, 8.586, 5.652], [0.36, 1.99, 10.817], [4.397, 6.359, 8.529], [4.321, 5.8, 7.032], [4.61, 6.659, 14.726], [3.039, 4.646, 13.439], [9.048, 9.086, 9.814], [2.02, 3.473, 16.276], [9.125, 6.123, 11.337], [0.946, 1.65, 8.294], [8.217, 7.788, 9.191], [2.76, 8.645, 8.063], [5.969, 1.285, 9.56], [5.324, 4.261, 11.322], [8.089, 6.135, 5.426], [7.242, 4.876, 6.073], [6.49, 1.721, 17.838], [4.521, 2.087, 9.584], [7.993, 3.455, 16.576], [6.336, 0.711, 5.17], [4.3, 8.211, 10.77], [2.666, 6.404, 10.325], [6.229, 2.314, 7.209], [5.753, 0.007, 13.139], [5.305, 5.89, 11.044], [0.662, 1.818, 6.683], [0.393, 9.435, 6.076], [3.767, 2.085, 8.144], [6.037, 2.273, 5.612], [2.039, 2.406, 6.107], [8.977, 3.139, 7.881], [6.831, 1.205, 8.21], [1.213, 2.907, 14.982], [0.237, 0.528, 5.777], [6.647, 10.227, 7.589], [4.456, 2.57, 5.471], [3.451, 2.866, 6.726], [5.832, 0.125, 14.762], [1.895, 8.942, 5.634], [1.153, 6.005, 9.845], [9.952, 2.892, 6.598], [6.951, 3.549, 5.1], [3.434, 4.455, 7.009], [9.718, 8.455, 5.483], [8.378, 7.651, 6.018], [4.943, 3.637, 9.881], [1.394, 4.38, 9.519], [3.227, 8.516, 6.489], [6.556, 9.337, 15.414], [0.292, 6.341, 11.205], [1.921, 5.746, 13.195], [3.613, 6.975, 6.162], [6.536, 5.845, 17.842], [6.57, 3.555, 12.031], [6.135, 9.835, 6.092], [6.731, 8.02, 9.752], [0.512, 7.299, 8.927], [9.201, 4.714, 12.15], [0.296, 9.447, 7.689], [5.799, 5.492, 6.466], [7.484, 1.923, 16.519], [1.324, 9.421, 10.211], [1.475, 0.242, 22.206], [5.31, 8.996, 21.727], [8.641, 7.198, 15.844], [0.106, 0.246, 23.679], [4.029, 6.99, 19.242], [9.312, 1.992, 23.306], [1.474, 7.242, 22.205], [9.312, 8.99, 23.309], [4.196, 7.632, 13.519], [4.34, 0.498, 15.292], [1.279, 0.265, 20.133], [4.007, 5.15, 14.636], [5.355, 7.245, 23.685], [6.733, 7.54, 16.33], [8.167, 0.242, 23.735], [5.393, 5.63, 19.56], [2.587, 1.992, 21.922], [8.07, 4.562, 18.21], [0.332, 8.23, 13.525], [6.467, 7.249, 20.188], [0.107, 7.245, 23.68], [8.166, 3.742, 23.733], [4.059, 8.99, 23.31], [6.723, 7.242, 22.211], [0.935, 7.274, 20.142], [0.059, 5.498, 21.722], [0.318, 10.154, 13.898], [7.835, 1.992, 21.923], [9.487, 5.969, 18.233], [6.709, 3.842, 19.832], [0.372, 5.426, 19.542], [1.474, 3.742, 22.206], [5.318, 2.178, 19.426], [8.166, 7.241, 23.736], [5.355, 0.244, 23.684], [7.836, 5.493, 21.922], [9.428, 3.669, 19.406], [2.471, 3.412, 18.214], [7.837, 8.991, 21.923], [5.355, 3.744, 23.685], [4.059, 5.491, 23.311], [3.772, 9.289, 18.212], [4.379, 7.226, 16.256], [4.06, 1.991, 23.312], [5.117, 8.781, 19.496], [1.296, 8.752, 18.03], [0.06, 8.996, 21.723], [5.309, 5.497, 21.728], [6.238, 6.569, 14.667], [0.106, 3.743, 23.678], [2.914, 3.743, 23.733], [1.923, 5.413, 18.316], [1.196, 6.897, 16.132], [10.476, 1.941, 19.648], [1.239, 1.296, 14.956], [6.724, 0.241, 22.212], [3.723, 1.716, 18.38], [6.83, 1.5, 15.086], [4.228, 3.97, 19.228], [2.915, 0.242, 23.734], [0.189, 9.151, 19.653], [0.059, 1.997, 21.72], [2.588, 8.992, 21.919], [1.066, 1.895, 18.041], [9.311, 5.492, 23.308], [6.723, 3.742, 22.211], [5.308, 1.997, 21.727], [7.78, 10.332, 18.476], [9.148, 8.793, 18.392], [2.914, 7.242, 23.732], [10.245, 8.049, 16.74], [2.587, 5.492, 21.921], [6.492, 8.818, 18.039], [1.392, 3.594, 20.064], [6.238, 0.217, 19.962], [8.589, 0.826, 16.951], [2.037, 10.195, 12.936], [8.591, 2.688, 12.756], [3.992, 4.037, 12.268], [3.612, 1.298, 12.924], [6.302, 8.244, 12.039], [9.182, 0.397, 19.788], [8.612, 6.291, 9.843], [2.737, 7.267, 17.564], [10.625, 9.7, 15.839], [2.284, 7.982, 12.196], [9.508, 0.4, 12.549], [2.5, 0.238, 16.918], [10.298, 3.552, 14.536], [8.453, 7.12, 12.405], [10.174, 10.485, 10.602], [10.2, 6.062, 14.073]]}, "notes_on_the_results": {"known_limit": "Where our DFT code holds a lanthanide's 4f shell in the core, it uses pslibrary's PAW files with an added f projector. That projector was set by agreement with VASP, so a repeat in VASP isn't wholly independent. "}, "run_times": ["melt and quench of 2 cells with the learned potential PET-MAD, 64 runs (164 atoms): 2,229 to 6,141 s each on 4 vCPUs (AMD EPYC, Intel Xeon).", "r²SCAN relaxation in our DFT code, 128 runs (164 atoms): 141 to 1,591 s each on 16 vCPUs (AMD EPYC, Intel Xeon).", "HSE06 single point in our DFT code, 4 runs (164 atoms): 401 to 1,098 s each on 16 vCPUs (AMD EPYC, Intel Xeon)."]}